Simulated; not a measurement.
{"formula": "Sr2MnN2", "space_group": "C2/m", "property": "band gap", "method": {"name": "HSE06, without phonons or spin–orbit coupling", "program": "dft", "known_error": "In our tests on 44 magnetic insulators of 3d metals, HSE06 missed the measured gap, mostly an edge of absorption, by 0.7 eV on average, and was usually too wide."}, "notes": ["Whether the gap is direct is judged in the zone of the magnetic cell, which is twice as large as the crystal's primitive cell and folds its bands.", "The remaining notes are on the crystal's structure and ground state.", "r²SCAN can choose the wrong magnetic order, or give one to a crystal that really has none."], "structure": {"cell": {"a": 11.427, "b": 5.367, "c": 6.86, "beta": 120.07}, "sites": [["Sr", "4i", 0.0316, 0, 0.2722], ["Sr", "4i", 0.3195, 0, 0.8806], ["Mn", "4i", 0.3738, 0, 0.3729], ["N", "4i", 0.2, 0, 0.1443], ["N", "4i", 0.488, 0, 0.6957]], "relaxed_in": "r²SCAN", "starting_structure": "a calculated one from the Alexandria database"}, "values": {"band_gap_eV": 0.99, "gap_type": "indirect, but nearly direct", "least_direct_gap_eV": 1.01}, "ground_state": {"method": "r²SCAN", "program": "dft", "energy_above_hull_meV_per_atom": 34, "band_gap_eV": 0.67, "magnetic_order": "antiferromagnetic"}, "run_times": {"this_property": ["HSE06 single point with band energies, 2 runs (20 atoms, 18 k-points, bands at 10 k-points, spin-polarised): 48 to 53 s each on 16 vCPUs (AMD EPYC).", "PBEsol+U single point, 2 runs (20 atoms, 8 k-points, spin-polarised): 6 s each on 4 vCPUs (AMD EPYC).", "PBEsol+U search for the lowest filling of the orbitals (20 atoms, 8 k-points, spin-polarised, light settings): 5 s on 4 vCPUs (AMD EPYC).", "Together these used 28 vCPU-minutes."]}}